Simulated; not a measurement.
{"formula": "K2AlF5·H2O", "space_group": "Cmcm", "property": "point defect", "of": {"defect": "Mg on Al's site"}, "method": {"name": "r²SCAN supercell at one k-point, searched from several starting structures in PBEsol, corrected for its size, and set against HSE06's band edges", "program": "VASP 6.6.1, with our DFT code for the band edges and the permittivity, and pydefect 0.10.1 for the correction", "known_error": "Twenty-four acceptors' levels were 0.26 eV from measured ones on average, and mostly too deep; formation energies were 0.5 eV off for Schottky and Frenkel pairs, nearly all in halides, and a like calculation of neutral oxygen vacancies was 0.8 eV off."}, "notes": ["Charges from +1 to −1 were calculated, in a supercell of 88 atoms whose images lie 11.0 Å apart. There, at one mean-value k-point, away from Γ, VASP relaxed eight defect structures with PBEsol, and then, with r²SCAN, the best at each charge that the defect held. A relaxation stops, often at its first step in the second functional, once it is predicted to gain under 4 meV more in the first or 8 meV in the second, and that gain is counted. One that runs out of steps may have up to 50 meV left. The size correction (after Kumagai and Oba) uses a static permittivity of 5.5 to 6.1 by axis.", "Only the nearest neighbours are listed, so longer bonds may be left out.", "The remaining notes are on the crystal's structure and ground state.", "The gap in r²SCAN is typically 20 to 30% too narrow, by our tests."], "caution": "Some of these results are doubtful; see the notes after them.", "structure": {"cell": {"a": 9.045, "b": 7.992, "c": 7.489}, "sites": [["K", "8g", 0.2161, 0.2809, 0.25], ["Al", "4a", 0, 0, 0], ["O", "4c", 0, 0.5315, 0.25], ["H", "8f", 0, 0.3938, 0.6474], ["F", "4c", 0, 0.0016, 0.25], ["F", "8e", 0.1967, 0, 0], ["F", "8f", 0, 0.2238, 0.5]], "relaxed_in": "r²SCAN", "starting_structure": "a measured one from the Crystallography Open Database"}, "values": {"stable_charges": null, "transition_levels": null, "formation_energy_with_fermi_level_at_valence_band_top_eV": null, "formation_energy_with_fermi_level_in_mid_gap_eV": null}, "ground_state": {"method": "r²SCAN", "program": "our DFT code", "energy_above_hull_meV_per_atom": 0, "magnetic_order": "none"}, "notes_on_the_results": {"notes": ["The band edges are HSE06's, by our DFT code, 8.4 eV apart. Aligned by the mean electrostatic potential, HSE06's valence-band top lies 0.98 eV below r²SCAN's, and its conduction-band bottom 0.27 eV above r²SCAN's, whose gap is 7.11 eV with the supercell's settings. Unless it is said below, a deep level stays put while those edges move, so its depth changes by that edge's shift.", "The defect's levels aren't settled, since at a charge of +1 and 0 a run didn't finish or didn't settle.", "The study goes on without counting those runs of the defect, so none of the numbers below is settled. That leaves no calculated state at a charge of +1, though one there may be stable. It may lie far lower, so any formation energy below may be far too high, and any charge beyond those that were calculated is a guess. As the Fermi level rises through the gap, the defect's charge goes from 0 to −1. (0/−1) lies 2.86 eV above the valence-band top and 5.50 eV below the conduction-band bottom: its hole traps itself on a single O (one with 2 H and 4 K neighbours). That comes from the closed shell's own orbital, counted from the band edge, which avoids the self-interaction that spreads such a carrier. This level moves with that edge, so HSE06's shift is no part of its depth.", "At a charge of −1, it has 6 F at 1.94 to 1.98 Å, where Al had 6 F at 1.78 to 1.87 Å. At a charge of 0 the defect has the trapped hole. 93% of its orbital is on one O. The O's 2 bonds to H, of 0.99 Å, lengthen by between 0.05 and 0.28 Å, and its 4 bonds to K, of 2.81 to 3.20 Å, lengthen by between 0.10 and 0.35 Å. A bond forms between one F and one H, which close from 1.59 to 1.07 Å.", "Formation energy, not settled: 0.04 eV with the Fermi level in mid-gap (1.36 eV at the valence-band top and −4.14 eV at the conduction-band bottom), under the conditions of growth that favour the defect most, with chemical potentials, counted from the elements at 0 K, of −6.67 eV for Mg and −8.35 eV for Al, in equilibrium with O₂ gas at 1000 K and 1 bar, solid H₂O from the Materials Project, solid KHF₂ from the Materials Project and solid KMgF₃ from the Materials Project. Where the energy is below zero, the defect would form until it had moved the Fermi level.", "At a charge of 0 the defect can capture an electron from the conduction-band bottom, which frees 5.50 eV. Its luminescence isn't settled, since its levels aren't, so these numbers are only for information. The atoms then move, by 3.8 amu^½ Å in mass-weighted distance, and give 2.23 eV to phonons, so the emission peaks at 3.26 eV. Of that relaxation, 0.58 eV is the correction for the cell's size, mostly for the ions' polarisation beyond it. The motion and its forces are only those within the cell. By the forces that set off that motion, the phonons' mean energy is 174 meV, and so the Huang–Rhys factor is 13. That makes the band 1.47 eV wide at half its height in the cold, and 1.47 eV at 300 K. The two states' parabolas cross 1.2 eV up, which is the classical barrier to capture without light. Any error in HSE06's gap passes into these energies.", "At a charge of +1 at least one starting structure didn't settle, or rearranged the whole cell, and is left out."]}, "run_times": {"this_property": ["Our DFT code, r²SCAN single point (22 atoms, 36 k-points): 26 s on 4 vCPUs (Intel Xeon).", "Our DFT code, HSE06 single point (22 atoms, 3×3×3 k-mesh): 17 s on 16 vCPUs (AMD EPYC).", "Our DFT code, r²SCAN single point with band energies (22 atoms, 64 k-points, bands at 4 k-points): 22 s on 4 vCPUs (Intel Xeon).", "Our DFT code, r²SCAN DFPT Γ-point phonons, permittivity and Born charges with their ground state (22 atoms, 36 k-points, further k-points of its own for the field's response): 30 s on 16 vCPUs (AMD EPYC).", "pydefect, finite-size charge corrections, 12 runs: 1 to 4 s each on 4 vCPUs, summing to 24 s.", "Its runs, timed or not, include those on the perfect crystal, and any on an element, but not those behind its hull of competing phases."]}}